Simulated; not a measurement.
{"formula": "NaY(SO4)2", "space_group": "P2_1/m", "property": "refractive index and optical absorption", "method": {"name": "r²SCAN by independent particles, moved to HSE06's gap, without excitons, local fields, phonons or spin–orbit coupling", "program": "dft", "known_error": "In our tests on 54 crystals with direct gaps over 1.2 eV, it missed the refractive index measured below the gap by 3% on average, while Abbe numbers were about a quarter too high, and absorption near the edge was often only half the measured."}, "notes": ["The onsets share the error of HSE06's gap. In our tests on 19 crystals other than halides to which it gave over 6 eV, HSE06 missed the measured gap, mostly an edge of absorption, by 0.65 eV on average, and was usually too narrow.", "Coordinates of k are in the reciprocal axes of the conventional cell.", "The remaining notes are on the crystal's structure and ground state.", "The gap in r²SCAN is typically 20 to 30% too narrow, by our tests."], "values": {"refractive_index_at_long_wavelengths": 1.62, "electronic_permittivity": 2.63, "refractive_index_at_589_nm": 1.63, "refractive_index_at_589_nm_by_polarisation": {"along b": 1.61, "at 33° from a": 1.62, "at 40° from c": 1.67}, "birefringence_at_long_wavelengths": 0.056, "birefringence_at_589_nm": 0.058, "abbe_number": 75, "onset_of_direct_absorption_at_1_per_μm_eV": 7.55, "onset_above_band_gap_eV": 0.15, "onset_of_direct_absorption_at_10_per_μm_eV": 7.73, "direct_absorption_at_589_nm_per_μm": 0, "efficiency_of_an_ideal_solar_cell_0.5_μm_thick_by_direct_absorption_percent": 0.0}, "structure": {"cell": {"a": 4.671, "b": 6.898, "c": 9.527, "beta": 97.32}, "sites": [["Na", "2e", 0.1348, 0.25, 0.3457], ["Y", "2e", 0.1516, 0.25, 0.8188], ["S", "2e", 0.6398, 0.25, 0.0719], ["S", "2e", 0.6658, 0.25, 0.5867], ["O", "2e", 0.322, 0.25, 0.0651], ["O", "2e", 0.3616, 0.25, 0.6171], ["O", "2e", 0.6707, 0.25, 0.435], ["O", "2e", 0.7, 0.25, 0.9209], ["O", "4f", 0.1801, 0.5802, 0.3418], ["O", "4f", 0.2334, 0.5773, 0.8544]], "relaxed_in": "r²SCAN", "starting_structure": "a guess, made by putting other elements into another crystal's structure, and relaxing or resizing it with learned potentials"}, "ground_state": {"method": "r²SCAN", "program": "dft", "energy_above_hull_meV_per_atom": 0, "magnetic_order": "none"}, "notes_on_the_results": {"notes": ["Every transition is moved up by 1.29 eV, which makes the least direct gap 7.55 eV, as in HSE06. The band gap in HSE06 is 7.40 eV, and without phonons nothing is absorbed between the two.", "The transition across r²SCAN's least direct gap, at a point near k = (0.5, 0.39, −0.01), is weak: its Kane energy 2|p|²/m is 0.19 eV, as a mean over polarisations. That is summed over the 2 transitions within about 0.03 eV of the lowest. The first transition at that point whose mean Kane energy is 1 eV or more lies 1.28 eV higher.", "Some polarisation reaches 1 per μm at 7.55 eV, and at 7.68 eV all of them do, a spread of 0.13 eV. The first polarisation lies along a and the last along b, 90° apart.", "Up to 15 eV, the mean ε₂, smoothed by 0.1 eV, has peaks of 1.2 at 8.8 eV, 2.3 at 9.6 eV and 4.2 at 12.1 eV."]}, "run_times": {"this_property": ["HSE06 single point with band energies (24 atoms, 16 k-points, bands at 6 k-points): 14 s on 16 vCPUs (AMD EPYC).", "r²SCAN single point with independent-particle optics (24 atoms, 60 k-points, 30-point k-mesh for the optics, 162 bands, k·p interpolation between the k-points): 2.1 min on 4 vCPUs (Intel Xeon).", "r²SCAN single point with independent-particle optics (24 atoms, 60 k-points, 1 k-point for the optics, 58 empty bands): 43 s on 4 vCPUs (Intel Xeon).", "Together these used 15 vCPU-minutes."]}}